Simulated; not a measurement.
{"formula": "Cs2NaErCl6", "space_group": "Fm-3m", "property": "point defect", "of": {"defect": "interstitial Cl"}, "method": {"name": "HSE06 supercell at one k-point, with the atoms held where r²SCAN+rVV10 left them after a search in PBEsol, and corrected for its size", "program": "VASP 6.6.1, with our DFT code for the band gap and the permittivities, and pydefect 0.10.1 for the correction"}, "notes": ["Charges from +1 to −1 were calculated, in a supercell of 50 atoms whose images lie 10.6 Å apart. There, at one mean-value k-point, away from Γ, VASP relaxed nine defect structures with PBEsol, and then, with r²SCAN+rVV10, the best at each charge that the defect held. A relaxation stops, often at its first step in the second functional, once it is predicted to gain under 4 meV more in the first or 8 meV in the second, and that gain is counted. One that runs out of steps may have up to 50 meV left. The size correction (after Kumagai and Oba) uses a static permittivity of 7.1.", "Each charge's spin was chosen at a k-point that splits degenerate levels, and in PBEsol unless another came close there, so a higher one may be the true one. Only its likeliest places were calculated, so a lower one may have been missed. Only the nearest neighbours are listed, so longer bonds may be left out.", "The remaining notes are on the crystal's structure and ground state.", "Er is calculated as trivalent, with its 4f electrons held in the core, so their moment and levels are left out. Its PAW file is pslibrary's, regenerated with an added f projector that was set by agreement with VASP.", "The gap in r²SCAN+rVV10 is usually too narrow, but the 4f levels that are left out, above all Pr's and Tb's, can really lie inside a wide gap, and make the real one narrower still."], "caution": "Some of these results are doubtful; see the notes after them.", "values": {"host_band_gap_eV": 6.71, "stable_charges": [1, 0, -1], "transition_levels": [{"charges": "+1/0", "above_valence_band_eV": 1.57, "below_conduction_band_eV": 5.14}, {"charges": "0/-1", "above_valence_band_eV": 1.94, "below_conduction_band_eV": 4.78}]}, "structure": {"cell": {"a": 10.59}, "sites": [["Cs", "8c", 0.25, 0.25, 0.25], ["Na", "4a", 0, 0, 0], ["Er", "4b", 0.5, 0.5, 0.5], ["Cl", "24e", 0.2555, 0, 0]], "relaxed_in": "r²SCAN+rVV10", "starting_structure": "a calculated one from the Materials Project"}, "ground_state": {"method": "r²SCAN+rVV10", "program": "our DFT code", "energy_above_hull_meV_per_atom": 0, "magnetic_order_without_4f_moments": "none"}, "notes_on_the_results": {"notes": ["VASP then ran HSE06 on three of the defect's structures and on the perfect cell, with the atoms held. Those are the states that were stable in r²SCAN or might become so, and the hybrid hasn't tested any other charge. The valence-band top is the perfect cell's highest level, moved by r²SCAN's step from its k-point to the true top, and the gap of 6.7 eV is HSE06's by our DFT code. The 4f electrons of Er are held in the core, so any band edge, level or trapping that they would bring is left out.", "As the Fermi level rises through the gap, the defect's charge goes from +1 to 0, then −1. (+1/0) lies 1.57 eV above the valence-band top and 5.14 eV below the conduction-band bottom. (0/−1) lies 1.94 eV above the valence-band top and 4.78 eV below the conduction-band bottom.", "Counting from the valence-band top, the study from r²SCAN+rVV10's energies, in the same gap, has (+1/0) at 1.45 eV; (0/−1) at 2.06 eV.", "At a charge of −1, it has 1 Er at 2.66 Å, 2 Cl at 3.09 to 3.12 Å and 2 Cs at 3.19 Å, and 2 Cl atoms have moved 0.9 to 1.1 Å away from it. At a charge of 0, with one unpaired electron and 77% of the atoms' spin on two Cl, it has 1 Er at 2.63 Å, 2 Cl at 2.72 to 2.83 Å and 2 Cs at 3.29 Å, and 2 Cl atoms have moved 0.7 to 0.9 Å away from it. At a charge of +1, it has 2 Cl at 2.18 to 2.41 Å and 1 Na at 2.56 Å.", "HSE06 often makes so wide a gap too narrow, by a few tenths of an eV or, in the widest, by over 2 eV, so levels may lie further from one edge or both than is given, and one just inside the true gap may be missed."], "on_the_method": {"known_error": "This sort of defect wasn't checked systematically, but donors' levels deeper than 0.1 eV were 0.3 eV from measured ones on average, and anion vacancies' 0.5 eV."}}, "run_times": {"this_property": ["Our DFT code, r²SCAN single point, 2 runs (10 atoms): 7 s (3×3×3 k-mesh) and 7 s (5×5×5 k-mesh) on 4 vCPUs (AMD EPYC).", "Our DFT code, r²SCAN single point with band energies, 3 runs (10 atoms): from 7 s (3×3×3 k-mesh, bands at 2 k-points) to 10 s (3×3×3 k-mesh, bands at 20 k-points) on 4 vCPUs (AMD EPYC), summing to 26 s.", "Our DFT code, HSE06 single point (10 atoms, 16 k-points): 16 s on 16 vCPUs (AMD EPYC).", "Our DFT code, r²SCAN DFPT Γ-point phonons, permittivity and Born charges with their ground state (10 atoms, 3×3×3 k-mesh, 4×4×4 k-mesh for the field's response in a reduced basis, 10×10×10 k-mesh for the sum of the electric susceptibility): 4.0 min on 4 vCPUs (AMD EPYC).", "pydefect, finite-size charge corrections, 11 runs: 2 to 3 s each on 4 vCPUs (AMD EPYC), summing to 26 s.", "Its runs, timed or not, include those on the perfect crystal, and the semilocal search for the defect's structures."]}}